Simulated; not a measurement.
{"material": "amorphous SiO₂/largely crystalline HfO₂ with an oxide layer of 75% In and 25% Ti", "family": "dipole layers between amorphous silica and largely crystalline hafnia", "design": {"dopant": "In", "codopant": "Ti", "share": 25}, "added_cations_1e14_per_cm2": {"In": 5.44, "Ti": 1.81}, "method": "Learned potentials made this structure. NEP89 quenched the two films, and PET-MAD relaxed them, and then, with every mass set to 25 u, melted the middle of the stack at 5000 K, held it at 3200 K for 4.5 ps, cooled it to 1400 K in 9 ps and then to 100 K, and relaxed it. r²SCAN at 500 eV (PAW, Γ point, dipole correction) then relaxed it for up to 12 steps, towards 0.12 eV/Å. Atoms tagged 0 stayed where the potentials put them, and those tagged 2 moved as one body. The undoped stacks' and crystalline oxides' values were calculated beforehand in the DFT code, with the same PAW files. A threshold shift is the vacuum step of a blank, which is the same stack with a layer of HfO₂, less this stack's.", "check_against_measurements": "This method missed its check: for six elements, differences between mean shifts were 0.32 V off, where 0.25 was allowed and predicting no change gives 0.44. That supports a large change's direction, and not its size. The other quantities are unchecked. No measured shift was compared for In. Measured with Ti alone, in other stacks: about +0.25 V for 1 nm of its oxide (Maeng et al., Applied Physics Letters 96, 082905, 2010).", "limits": "There is no silicon channel, gate metal or fixed charge, and the layer was put at the interface by hand. The potentials have no explicit long-range electrostatics. PET-MAD's energies favour large dipoles more than r²SCAN's do, so it probably exaggerates differences between layers. The slab's free faces can set its gap. The melt's height is fixed by an assumed volume for each oxide, which the added thickness mostly repeats.", "note": "This is one small glass. Its step scatters from glass to glass by 0.6 to 1.2 V, depending on the layer, so only the mean of many is a prediction. A state's shares are as the DFT code divides it among the atoms, and another division would give other shares.", "zero_of_the_shifts": "The blank only adds HfO₂ to HfO₂, which should shift nothing, yet its vacuum step lies 0.26 ± 0.05 V from that of the stack with no layer, for an unknown cause. So the zero of these shifts is unsure by about that much, and those from the blank were mostly more negative than the measured ones. This layer's mean shift is negative from the blank and positive from the stack with no layer, so the calculation doesn't show which way it moves a threshold.", "threshold_shift_of_all_cells_V": {"mean": -0.043, "standard_error": 0.065, "cells": 127, "mean_from_the_stack_with_no_layer": 0.22}, "r2SCAN": {"vacuum_step_hafnia_less_silica_eV": -1.809, "slab_gap_eV": 3.101, "highest_filled_state_shares": {"Si": 0.0, "O": 0.94, "Hf": 0.05, "In": 0.01, "Ti": 0.0}, "lowest_empty_state_shares": {"Si": 0.02, "O": 0.39, "Hf": 0.05, "In": 0.21, "Ti": 0.33}, "threshold_shift_V": 0.848, "largest_force_left_eV_per_angstrom": 0.097, "dopants": {"In": {"effective_coordination_number": 4.64, "oxygen_bond_angstrom": 2.116, "share_of_its_oxygens_on_Si": 0.33, "share_of_its_oxygens_on_Hf": 0.67}, "Ti": {"effective_coordination_number": 4.93, "oxygen_bond_angstrom": 1.902, "share_of_its_oxygens_on_Si": 0.09, "share_of_its_oxygens_on_Hf": 0.73}}, "Si_O_Si_bridges": 43, "oxygens_on_one_Si": 10, "O_O_bonds": 0}, "structure_from_the_learned_potentials": {"cell_angstrom": [10.5, 10.5, 29.0], "elements": "Si O Si O O Si Si O Si O O O O Si O Si O O O O Si O Si O O Si Si Si O O O O Si O O Si O O O Si O O O Si O Si O O O O O O O Si Si O O O O O O O Si Si Si O Si O O Si O O Hf Hf Hf Hf Hf O O O Hf Hf O Hf Hf O O O O O O Hf O O O O O O Hf Hf O Hf O O O O O O Hf O O O Hf O Hf O Hf Hf O O O O O Hf O Hf O O O O O Hf Hf O Hf Hf O O O O O O O O O In O O In O O O Ti In O O O In O O O Ti In In O", "tags": "111100101001000000000101111000010101001010100010101100110001111111110011222122222111221121121212111112121112121222121121221212121221122121112122111111111111111111111", "positions_angstrom": [[7.132, 4.765, 9.258], [0.043, 9.036, 15.395], [1.163, 9.996, 14.804], [0.694, 0.044, 13.324], [0.617, 8.298, 5.895], [5.634, 7.336, 8.576], [5.399, 4.382, 11.598], [6.863, 6.361, 9.026], [10.355, 9.6, 12.27], [8.092, 10.269, 7.972], [0.619, 5.64, 6.031], [4.794, 7.698, 9.916], [3.835, 1.949, 5.405], [0.667, 4.243, 6.861], [4.625, 6.351, 7.75], [8.202, 0.136, 6.377], [4.425, 3.103, 7.647], [7.179, 9.641, 5.565], [0.771, 4.534, 8.46], [8.822, 2.155, 8.606], [4.677, 1.736, 8.485], [5.811, 4.172, 10.013], [8.435, 2.931, 7.239], [2.651, 9.832, 9.925], [4.555, 5.759, 11.729], [9.359, 4.735, 14.585], [2.901, 0.823, 10.631], [1.352, 7.004, 6.491], [7.817, 1.752, 6.254], [5.42, 7.312, 5.404], [9.778, 3.491, 6.539], [8.841, 10.094, 12.663], [3.579, 0.453, 6.048], [6.798, 4.628, 12.407], [2.006, 3.444, 6.429], [3.744, 6.718, 10.698], [9.753, 10.49, 5.897], [1.272, 7.04, 8.125], [2.651, 7.58, 11.525], [5.799, 8.831, 5.97], [3.332, 0.724, 12.166], [2.869, 7.014, 5.943], [0.03, 9.712, 10.648], [7.788, 0.97, 9.02], [6.238, 1.427, 8.809], [0.658, 9.84, 6.393], [8.348, 4.434, 10.347], [2.009, 0.063, 5.838], [0.578, 6.216, 10.648], [0.725, 9.852, 8.002], [7.81, 0.472, 10.538], [6.536, 0.492, 13.051], [3.978, 0.544, 7.626], [3.627, 3.347, 6.251], [1.239, 6.895, 12.011], [1.385, 1.311, 10.077], [5.976, 8.555, 7.563], [4.214, 4.76, 5.652], [7.401, 4.099, 7.762], [1.657, 5.828, 13.145], [5.915, 2.675, 14.798], [3.966, 1.786, 9.909], [8.216, 4.004, 11.935], [1.353, 5.851, 9.254], [7.849, 0.784, 12.12], [9.78, 3.215, 15.085], [1.105, 10.253, 9.541], [9.284, 4.704, 12.952], [4.566, 9.791, 5.487], [4.319, 6.324, 6.147], [8.281, 2.373, 12.206], [2.909, 5.717, 9.705], [6.676, 4.35, 22.064], [9.264, 2.597, 23.163], [4.013, 9.599, 23.156], [2.35, 4.35, 18.29], [9.266, 9.596, 23.16], [8.117, 0.85, 23.588], [5.267, 6.098, 21.58], [2.546, 6.099, 21.775], [1.43, 4.35, 22.067], [5.106, 5.955, 19.454], [3.605, 5.959, 18.071], [10.063, 2.66, 19.398], [9.263, 6.096, 23.162], [5.308, 4.352, 23.539], [7.734, 7.966, 15.996], [0.933, 7.824, 19.93], [0.057, 7.852, 23.529], [6.584, 7.802, 19.902], [9.109, 4.36, 19.606], [1.43, 7.85, 22.059], [9.182, 0.84, 19.788], [8.116, 4.35, 23.591], [1.462, 0.684, 15.939], [0.056, 4.345, 23.537], [3.934, 7.916, 19.612], [1.211, 0.851, 19.848], [2.434, 7.719, 18.217], [2.32, 0.827, 18.107], [3.668, 9.622, 17.566], [6.679, 7.845, 22.061], [2.724, 7.583, 16.223], [2.543, 2.602, 21.779], [6.407, 0.903, 19.779], [5.964, 2.968, 17.475], [4.613, 5.26, 15.26], [0.018, 2.592, 21.581], [5.129, 2.692, 19.336], [7.798, 6.096, 21.769], [6.239, 6.459, 17.759], [5.264, 2.608, 21.58], [6.68, 0.85, 22.061], [2.543, 9.6, 21.768], [10.436, 9.692, 19.528], [5.306, 0.851, 23.528], [4.478, 3.376, 15.962], [4.963, 9.663, 19.402], [8.117, 7.842, 23.588], [7.777, 0.653, 16.166], [7.792, 2.601, 21.774], [2.866, 7.853, 23.586], [8.831, 9.323, 18.353], [4.014, 2.601, 23.165], [3.87, 0.848, 19.48], [1.427, 0.849, 22.061], [10.357, 5.843, 15.185], [2.866, 0.848, 23.587], [3.51, 2.595, 17.704], [0.015, 9.601, 21.575], [5.307, 7.85, 23.532], [7.805, 0.58, 18.263], [4.636, 1.533, 13.449], [2.866, 4.353, 23.596], [4.015, 6.1, 23.165], [10.24, 5.926, 19.52], [5.266, 9.595, 21.573], [6.333, 9.498, 17.912], [2.315, 4.334, 16.158], [6.304, 4.354, 19.933], [0.022, 6.095, 21.582], [3.833, 4.205, 19.71], [0.057, 0.845, 23.535], [7.789, 9.597, 21.779], [1.24, 9.512, 18.045], [6.8, 9.775, 15.035], [4.838, 0.161, 15.129], [7.869, 4.874, 15.318], [1.215, 2.68, 15.548], [1.006, 2.591, 17.881], [0.204, 8.035, 12.579], [2.607, 9.344, 14.458], [3.919, 9.144, 15.665], [7.667, 2.781, 16.031], [8.707, 2.356, 17.853], [1.068, 6.083, 17.987], [4.729, 3.097, 12.235], [2.558, 6.007, 14.927], [9.002, 6.875, 18.208], [5.332, 8.131, 15.006], [3.244, 2.411, 14.682], [7.371, 7.88, 18.215], [9.759, 7.452, 16.279], [6.317, 6.356, 15.615], [1.127, 4.316, 19.923]]}, "structure_after_r2SCAN": {"cell_angstrom": [10.5, 10.5, 29.0], "elements": "Si O Si O O Si Si O Si O O O O Si O Si O O O O Si O Si O O Si Si Si O O O O Si O O Si O O O Si O O O Si O Si O O O O O O O Si Si O O O O O O O Si Si Si O Si O O Si O O Hf Hf Hf Hf Hf O O O Hf Hf O Hf Hf O O O O O O Hf O O O O O O Hf Hf O Hf O O O O O O Hf O O O Hf O Hf O Hf Hf O O O O O Hf O Hf O O O O O Hf Hf O Hf Hf O O O O O O O O O In O O In O O O Ti In O O O In O O O Ti In In O", "tags": "111100101001000000000101111000010101001010100010101100110001111111110011222122222111221121121212111112121112121222121121221212121221122121112122111111111111111111111", "positions_angstrom": [[7.098, 4.763, 9.232], [-0.006, 9.07, 15.189], [1.145, 9.997, 14.611], [0.664, 0.078, 13.154], [0.617, 8.298, 5.895], [5.634, 7.336, 8.576], [5.35, 4.392, 11.546], [6.863, 6.361, 9.026], [10.29, 9.577, 12.195], [8.092, 10.269, 7.972], [0.619, 5.64, 6.031], [4.782, 7.702, 9.91], [3.835, 1.949, 5.405], [0.667, 4.243, 6.861], [4.625, 6.351, 7.75], [8.202, 0.136, 6.377], [4.425, 3.103, 7.647], [7.179, 9.641, 5.565], [0.771, 4.534, 8.46], [8.822, 2.155, 8.606], [4.677, 1.736, 8.485], [5.759, 4.191, 9.965], [8.435, 2.931, 7.239], [2.613, 9.803, 9.896], [4.538, 5.785, 11.724], [9.34, 4.751, 14.447], [2.863, 0.798, 10.582], [1.352, 7.004, 6.491], [7.817, 1.752, 6.254], [5.42, 7.312, 5.404], [9.778, 3.491, 6.539], [8.787, 10.064, 12.653], [3.579, 0.453, 6.048], [6.756, 4.602, 12.356], [2.006, 3.444, 6.429], [3.719, 6.734, 10.687], [9.753, 10.49, 5.897], [1.272, 7.04, 8.125], [2.607, 7.59, 11.498], [5.799, 8.831, 5.97], [3.282, 0.668, 12.112], [2.869, 7.014, 5.943], [-0.045, 9.68, 10.58], [7.788, 0.97, 9.02], [6.238, 1.427, 8.809], [0.658, 9.84, 6.393], [8.307, 4.397, 10.297], [2.009, 0.063, 5.838], [0.517, 6.241, 10.581], [0.725, 9.852, 8.002], [7.838, 0.441, 10.513], [6.469, 0.456, 12.918], [3.978, 0.544, 7.626], [3.627, 3.347, 6.251], [1.182, 6.892, 11.934], [1.346, 1.283, 10.059], [5.976, 8.555, 7.563], [4.214, 4.76, 5.652], [7.401, 4.099, 7.762], [1.59, 5.77, 13.009], [5.871, 2.686, 14.614], [3.941, 1.763, 9.893], [8.176, 3.984, 11.874], [1.342, 5.851, 9.235], [7.829, 0.771, 12.079], [9.749, 3.226, 14.922], [1.071, 10.232, 9.529], [9.265, 4.726, 12.819], [4.566, 9.791, 5.487], [4.319, 6.324, 6.147], [8.239, 2.358, 12.188], [2.89, 5.715, 9.711], [6.552, 4.314, 21.799], [9.14, 2.56, 22.898], [3.889, 9.563, 22.89], [2.267, 4.324, 18.061], [9.142, 9.56, 22.895], [7.993, 0.814, 23.323], [5.143, 6.061, 21.315], [2.422, 6.062, 21.51], [1.306, 4.314, 21.802], [5.031, 5.929, 19.188], [3.53, 5.93, 17.829], [9.977, 2.619, 19.132], [9.139, 6.059, 22.897], [5.183, 4.316, 23.274], [7.681, 7.94, 15.744], [0.829, 7.796, 19.676], [-0.067, 7.815, 23.264], [6.491, 7.766, 19.632], [9.018, 4.317, 19.334], [1.306, 7.814, 21.794], [9.081, 0.799, 19.533], [7.992, 4.314, 23.326], [1.47, 0.668, 15.74], [-0.068, 4.309, 23.272], [3.846, 7.886, 19.379], [1.102, 0.823, 19.59], [2.354, 7.69, 17.999], [2.249, 0.796, 17.87], [3.604, 9.595, 17.356], [6.555, 7.808, 21.796], [2.675, 7.582, 16.014], [2.419, 2.565, 21.514], [6.306, 0.862, 19.52], [5.905, 2.957, 17.267], [4.571, 5.251, 15.021], [-0.106, 2.556, 21.316], [5.025, 2.656, 19.096], [7.673, 6.059, 21.504], [6.147, 6.445, 17.473], [5.14, 2.571, 21.314], [6.556, 0.813, 21.796], [2.419, 9.564, 21.502], [10.34, 9.661, 19.262], [5.182, 0.815, 23.263], [4.435, 3.386, 15.779], [4.875, 9.632, 19.134], [7.993, 7.806, 23.323], [7.691, 0.648, 15.928], [7.668, 2.565, 21.509], [2.742, 7.817, 23.321], [8.756, 9.292, 18.063], [3.89, 2.565, 22.9], [3.768, 0.806, 19.265], [1.303, 0.813, 21.796], [10.322, 5.869, 15.037], [2.742, 0.812, 23.321], [3.449, 2.562, 17.496], [-0.109, 9.564, 21.31], [5.183, 7.814, 23.267], [7.719, 0.547, 18.006], [4.596, 1.518, 13.318], [2.742, 4.316, 23.331], [3.891, 6.064, 22.9], [10.138, 5.883, 19.262], [5.142, 9.559, 21.307], [6.254, 9.466, 17.64], [2.284, 4.323, 15.95], [6.208, 4.325, 19.679], [-0.102, 6.058, 21.317], [3.74, 4.181, 19.474], [-0.067, 0.808, 23.27], [7.665, 9.56, 21.514], [1.162, 9.478, 17.8], [6.752, 9.734, 14.808], [4.788, 0.153, 15.0], [7.839, 4.875, 15.149], [1.185, 2.668, 15.32], [0.937, 2.571, 17.625], [0.148, 8.022, 12.52], [2.564, 9.316, 14.23], [3.875, 9.116, 15.441], [7.617, 2.777, 15.818], [8.646, 2.311, 17.603], [0.992, 6.058, 17.75], [4.648, 3.104, 12.132], [2.542, 5.995, 14.743], [8.906, 6.844, 17.971], [5.263, 8.107, 14.729], [3.208, 2.39, 14.527], [7.278, 7.845, 17.937], [9.72, 7.494, 16.092], [6.278, 6.342, 15.315], [1.023, 4.282, 19.672]]}, "run_times": ["melt and quench of 2 cells with the learned potential PET-MAD, 64 runs (165 atoms): 2,012 to 5,506 s each on 4 vCPUs (AMD EPYC, Intel Xeon).", "r²SCAN relaxation, 127 runs (165 atoms): 102 to 1,129 s each on 16 vCPUs (AMD EPYC, Intel Xeon).", "HSE06 single point, 4 runs (165 atoms): 474 to 1,427 s each on 16 vCPUs (AMD EPYC, Intel Xeon)."]}